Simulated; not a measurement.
{"formula": "TiNbAuZn", "space_group": "Pmmm", "property": "electric field gradients and quadrupole couplings", "method": {"name": "r²SCAN", "program": "dft", "known_error": "These runs use the DFT code's usual PAW data, as the ground state did."}, "notes": ["The gradients are for atoms at rest. Vzz is the tensor's principal value of largest size. A coupling is the size of eQVzz/h, for the isotope's tabulated quadrupole moment Q (Stone, IAEA, INDC(NDS)-0833, 2021).", "Spin–orbit coupling is left out, which can move the gradients at and beside Au. In our tests it moved some heavy elements' by next to nothing, and Bi's in Bi₂Se₃ by over half.", "The gradients are those of the magnetic state, whose order, uneven filling of the orbitals or slight distortion can give a site a gradient or an asymmetry that the structure's symmetry forbids. Where it makes a site's atoms differ, the largest is given. An NQR line leaves out the hyperfine field of that order, which would split it."], "caution": "Some of these results are doubtful; see the notes after them.", "structure": {"cell": {"a": 3.879, "b": 4.078, "c": 4.111}, "sites": [["Ti", "1a", 0, 0, 0], ["Nb", "1f", 0.5, 0.5, 0], ["Au", "1d", 0.5, 0, 0.5], ["Zn", "1g", 0, 0.5, 0.5]], "relaxed_in": "r²SCAN", "starting_structure": "a calculated one from the Alexandria database"}, "values": {"sites": {"Ti": {"Vzz_1e21_V_per_m2": 3.56, "asymmetry": 0.11, "isotope": "49Ti", "quadrupole_coupling_size_MHz": 21.3, "highest_NQR_line_MHz": 4.55}, "Nb": {"Vzz_1e21_V_per_m2": 4.04, "asymmetry": 0.26, "isotope": "93Nb", "quadrupole_coupling_size_MHz": 31.3, "highest_NQR_line_MHz": 5.18}, "Au": {"Vzz_1e21_V_per_m2": -20.9, "asymmetry": 0.94, "Vzz_axis": "along c", "isotope": "197Au", "quadrupole_coupling_size_MHz": 276, "highest_NQR_line_MHz": 157}, "Zn": {"Vzz_1e21_V_per_m2": -4.4, "asymmetry": 0.41, "isotope": "67Zn", "quadrupole_coupling_size_MHz": 13.0, "highest_NQR_line_MHz": 3.77}}}, "ground_state": {"method": "r²SCAN", "program": "dft", "energy_above_hull_meV_per_atom": 85, "magnetic_order": "antiferromagnetic", "kind_of_order_is_decided_in_this_method": false}, "notes_on_the_results": {"notes": ["By Löwdin's projections in the DFT code, Au's d orbitals hold 9.54 electrons, and dxy + dx²−y² − (dxz + dyz)/2 − dz² is +0.06, with z along the axis of Vzz. These counts move charge from anions to cations, so they compare only between sites with like neighbours, and to about 0.03 electron. A positive imbalance makes Vzz more positive, but uneven p orbitals, which aren't counted, often outweigh it.", "The gradient at Au is less sure than the known error says. Those of linear gold(I) were 11 to 38% too small, and those of square-planar gold(III) up to 1.9 mm/s off, most of all where the measured one is near zero.", "At Ti, Nb and Zn, a coarser mesh of k-points may change the gradient by up to a quarter, or by 0.04 × 10²¹ V/m² where it is small.", "Where the asymmetry is near 1, Vzz's sign and axis say little.", "The remaining notes are on the crystal's structure and ground state.", "The magnetic order is undecided, since the lowest states are too close to rank with confidence. Only some starts reach its moments, and DFT often gives such a metal moments that the real one lacks, so this one's may not be real."]}, "run_times": {"this_property": ["r²SCAN single point with electric field gradients (8 atoms, 3,072 k-points, spin-polarised): 5.7 min on 16 vCPUs (Intel Xeon).", "r²SCAN single point with electric field gradients on a coarser k-mesh as a check (8 atoms, 1,408 k-points, spin-polarised): 43 s on 16 vCPUs (Intel Xeon).", "r²SCAN single point (8 atoms, 1,536 k-points, spin-polarised): 74 s on 16 vCPUs (AMD EPYC).", "Together these used 2.0 vCPU-hours."]}}